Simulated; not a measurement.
{"fragment": "CNH", "formula": "CHN", "face": "θ-CuAl₂(101)", "about": "Part of a network of reactions for the thermal atomic layer deposition of CuAl2 on itself. The slab was cut from the crystal at rev-vdW-DF2's lattice (a = 6.044, c = 4.870 Å), and is 6.3 Å thick, with its lowest 42% of atoms held and Al and Cu outermost. In rev-vdW-DF2 its surface energy is 20% above that of the lowest face that was tried, (001), at chemical potentials midway between those of the film's equilibria with its two neighbouring solids. In rev-vdW-DF2's tests of this slab with Cl, CO and an adatom, a finer k-mesh than the energies' moved an energy of adsorption by up to 0.03 eV (2.5%), a wider cell (where the site was the same) by 0.01 eV (1.1%), and more held layers by 0.11 eV (10.4%), where the percentages are of those energies' mean size. By rev-vdW-DF2's static energies this ending would take up more Al even at the film's Al-poor limit, so a lone fragment here binds to a face that would probably be partly covered. The film is taken to be this form of the crystal, though it may grow in another, or be amorphous.", "method": "Plane-wave PAW DFT. rev-vdW-DF2 made the structures and vibrations, from starts that learned potentials proposed, and r²SCAN+rVV10, optB88-vdW and RPBE are single points on those structures. optB88-vdW is close kin to rev-vdW-DF2, so their agreement shows little, and RPBE has no dispersion, so it binds large fragments too weakly. A star marks what is adsorbed. Each fragment is alone in its cell on a clean face, where a film that grows is crowded and rough. Energies are electronic, with no zero-point energy unless they say so. The slab is Al48Cu24, with its lowest 30 atoms held, in a cell of 1.41 nm² by 22.5 Å, with a dipole correction. Its k-mesh is 2×2 shifted for structures and 3×3 shifted for energies, which are extrapolated from a Gaussian smearing of 0.2 eV. Each energy had a search for lower electronic states. rev-vdW-DF2's also tested for a magnet, and the other methods have spin only where it found one. Free molecules and solids were relaxed in rev-vdW-DF2 too, in cells and meshes of their own, and each method has one cutoff for them and the slab. Atoms count as bonded within 1.22 times the sum of their covalent radii plus 0.1 Å, and hollows of different stacking aren't told apart. Wavenumbers are with the slab held still, so by the reduced mass the stretch of a bond to one of its atoms is too low, by up to about half where that atom is much the lighter.", "search": "The learned potential PET-MAD relaxed 40 starts, which were made by docking it at random sites. It then tried 16 changes to the lowest. Another learned potential relaxed 96 more starts. DFT relaxed 5 of the proposed structures.", "known_errors": ["Against 9 binding energies of H, O and small molecules on Ru, Rh and Ir, derived from measurements, the mean absolute error was 0.33 eV (29% of the mean size) in rev-vdW-DF2, 0.49 (43%) in r²SCAN+rVV10, 0.33 (29%) in optB88-vdW and 0.29 (25%) in RPBE. In rev-vdW-DF2, all of them were too strong. RPBE's error is mostly that of NH₃ and two alkanes, which it binds too weakly or not at all. In rev-vdW-DF2, 7 differences between them of over 0.2 eV (0.61 on average) were 25% off, and 100% had the right sign. So rev-vdW-DF2 missed our pass mark (0.2 eV and 25%, with differences under 50% off and 85% right in sign). Trends between faces are barely tested. No measured case had a halogen, a precursor or a large ligand, or was on Mo or a compound.", "A random 75 early fragments were searched again, about three times as hard and from another seed. In rev-vdW-DF2 that found a state over 0.1 eV lower (3% of a mean formation energy) in 6 of them, by at most 0.8 eV. The larger ones among them had had about 50 to 65 starts on PET-MAD, where later ones have 112."], "formation_energy_eV": {"reaction": "CH4(g) + NH3(g) → CNH* + 3 H2(g)", "rev-vdW-DF2": 2.15, "r²SCAN+rVV10": 2.46, "optB88-vdW": 2.05, "RPBE": 2.93, "range": "0.88 eV, 37% of their mean size (0.41 eV without RPBE)", "signs": "agree"}, "in_rev-vdW-DF2": {"bonded": "C to 3 Al; N to 1 Al and 1 Cu", "bonds_to_the_slab_Å": {"C1–Al(s)": [2.02, 2.04, 2.08], "N2–Al(s)": [1.91], "N2–Cu(s)": [2.08]}, "own_bonds_Å": {"C1–N2": 1.47, "N2–H3": 1.02}, "bader_charge_e": -2.53, "bader_charges_e": {"C1": -1.55, "N2": -1.35, "H3": 0.37}, "work_function_eV": {"clean": 4.6, "with_it": 4.37}, "d_band_centre_of_the_bonded_atoms_when_clean_eV": -3.3, "largest_move_of_a_slab_atom_Å": 0.7, "wavenumbers_cm-1": "308 329 411 440 530 639 907 1145 3381", "poses_and_their_eV_above_it_on_the_structures_mesh": [["C to 3 Al; N to 1 Al and 1 Cu", 0.0], ["C to 3 Al and 1 Cu; N to 2 Al", 0.05], ["C to 3 Al and 1 Cu; N to 1 Al", 0.1], ["C to 2 Al and 1 Cu; N to 1 Al", 0.38]], "structure_Å": "C1 0.00 0.00 0.05; N2 1.20 0.37 0.80; H3 1.14 0.19 1.81; Al(s) 0.67 -0.29 -1.90; Al(s) -1.42 1.40 -0.39; Al(s) -1.11 -1.68 -0.01; Cu(s) 2.79 -0.48 -0.24; Al(s) 1.52 2.07 -0.03"}, "run_times": ["a search for a fragment's poses with the learned potential PET-MAD (75 atoms): 297 s on 16 vCPUs (Intel Xeon).", "relaxations with a learned potential, and not DFT (75 atoms): 16 s on one shared H100.", "rev-vdW-DF2 relaxation of a slab, 6 runs (72 to 75 atoms): 53 to 207 s each on 16 vCPUs (AMD EPYC, Intel Xeon).", "rev-vdW-DF2 single point on a slab, with a search for lower electronic states, 4 runs (72 to 75 atoms): 18 to 808 s each on 16 vCPUs (AMD EPYC, Intel Xeon).", "r²SCAN+rVV10 single point on a slab, with a search for lower electronic states, 2 runs (72 to 75 atoms): 106 to 152 s each on 16 vCPUs (AMD EPYC, Intel Xeon).", "optB88-vdW single point on a slab, with a search for lower electronic states, 2 runs (72 to 75 atoms): 28 to 61 s each on 16 vCPUs (AMD EPYC, Intel Xeon).", "RPBE single point on a slab, with a search for lower electronic states, 2 runs (72 to 75 atoms): 21 to 25 s each on 16 vCPUs (AMD EPYC).", "rev-vdW-DF2 force constants of an adsorbate by finite differences in the DFT code (75 atoms): 280 s on 16 vCPUs (Intel Xeon)."]}